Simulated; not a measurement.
{"subject": "Diffusion of one C adatom on bare NiSi(010), in the setting Pnma, whose b is the shortest axis", "series": ["Adatoms on bare NiSi(010), in the setting Pnma, whose b is the shortest axis, in which the adatom changes", "C adatoms on bare faces of compounds and semiconductors, in which the substrate changes"], "substrate": "The cell has Ni₄₀Si₄₀ and one adatom, in 10.18 × 11.09 Å at 90°, and is 22.1 Å high. The slab was cut from the bulk crystal, with 5 atomic layers. The lowest 2 are held at the bulk's places. Its lattice constants are r²SCAN+rVV10's. This five-layer slab takes a (1×2) distortion of up to 0.5 Å, which is calculated and not a measured one, and an adsorbate can change it. So a structure in which the slab's atoms have moved far can count some of that gain as binding. The clean slab was relaxed in each semilocal method, also from one random shake, which found nothing lower by over 0.02 eV.", "method": {"r²SCAN+rVV10": "Plane-wave PAW in the DFT code, with a cutoff of 510 eV (the middle of a smooth one), 3 × 3 k-points centred on Γ, Gaussian smearing of 0.15 eV extrapolated to zero, and a dipole correction. Sites and saddles were run without spin, unless a test of each found a lower magnetic state. Each site and saddle is converged to 0.03 eV/Å on DFT's own forces, and each saddle's DFT curvature along its path is negative or nearly zero, unless a doubt says otherwise. Forces had an SCF tolerance of 1e-6 eV an atom, which is looser than the default. Each energy had the default, and the program's search for lower electronic states.", "rev-vdW-DF2": "Converged in the same way in the same cell, with a cutoff of 420 eV. Its points began at r²SCAN+rVV10's, and it had no search of its own for other sites or paths.", "RPBE": "Converged in the same way in the same cell, with a cutoff of 420 eV. Its points began at r²SCAN+rVV10's, and it had no search of its own for other sites or paths. It also repeated the top of a rival route, which isn't printed. That is the higher in r²SCAN+rVV10, but the lower here, and so gives this method's barrier.", "search": "The learned potential PET-OMat-S v1.0.0 and then PET-MAD-S v1.6.0, corrected to this case's 173 r²SCAN+rVV10 points, proposed the structures. From 25 unlike places it found 23 sites and traced 93 paths between sites. Exchange with the surface's atoms isn't covered. Every energy here is DFT's, but which sites a saddle joins, and the stability of each point in other directions, rest on that corrected potential.", "left_out": "The energies have no zero-point or thermal part, and no spin–orbit coupling. The cell is neutral, and the surface has no defects but those named."}, "known_errors": ["Against 87 measured barriers on flat faces, mostly of metals, r²SCAN+rVV10's median error is 26% (0.08 eV), more often too high than too low, which misses our mark of 20%. Between cases that share an adatom or a substrate and differ by over 0.1 eV, it has the right order in 169 of 186 pairs, with a mean error of 47% of the mean difference. The measurements have errors too, and those of different laboratories sometimes differ severalfold. Only 9 of them aren't on metals (Ge(001), Si(001), TiO2(110), graphene), and there the median error is 31% (0.09 eV), or 26% in PBEsol.", "Against 26 measured adsorption energies of metal atoms, nearly all on metals, r²SCAN+rVV10's median error is 26% (0.53 eV; always guessing the measured median gives 15%), and it binds too strongly in 21. That misses our mark of 10%.", "A harder search from other starts, begun on another potential, was made for 19 random cases of this sort (4 slower ones, on the less symmetric faces above all, had not ended, and may do worse). It changed 1 of 18 barriers by over 0.03 eV (+0.12 eV), and 3 more had a value in only one of the searches. Rearranged structures are only met by chance, and it met one over 0.1 eV below the usual search's lowest in 4 of those cases. In one its lowest site was 0.1 eV (3%) lower.", "Thicker or wider slabs of this sort weren't tried with an adatom."], "meanings": "An adsorption energy is from the clean slab and the free atom, and is negative where the atom binds. A barrier for hopping is the highest saddle on the lowest route that was found from the adatom's lowest site to a copy of it, less that site's energy. A structure counts as rearranged, and not as a site, if an atom of the slab has left its place, or if the adatom lies over 2 Å below where it would touch the slab from above (by covalent radii).", "doubts": ["Some of these results are doubtful; see the notes after them."], "energies_eV": {"barrier for hopping, in the easiest direction": {"r²SCAN+rVV10": 1.327, "rev-vdW-DF2": 1.091, "RPBE": 0.86}, "barrier for hopping, in any other direction": {"r²SCAN+rVV10": 1.892, "rev-vdW-DF2": 1.595, "RPBE": 1.47}, "adsorption energy": {"r²SCAN+rVV10": -6.944, "rev-vdW-DF2": -6.932, "RPBE": -6.244}}, "agreement_between_methods": ["The barrier for hopping spans 0.467 eV among these 3 methods, or 43% of their mean size.", "The adsorption energy spans 0.700 eV among these 3 methods, or 10% of their mean size.", "They agree on the sign of each energy that more than one of them gives."], "rates_per_second": {"about": "At 25, 100, 250 and 400 °C, for crossing one copy of that saddle from the site that its barrier counts from, by transition-state theory with no tunnelling or recrossing. Every method takes r²SCAN+rVV10's prefactors, which treat the adatom alone, on a held slab, as a quantum harmonic oscillator. The prefactors haven't been checked against measurements, and an error of 0.1 eV in a barrier changes a rate 49-fold at 25 °C and 5.6-fold at 400 °C.", "hopping, in the easiest direction": {"prefactor": "3.4e13, 3.0e13, 2.6e13, 2.4e13 (from vibrations of 11.8, 15.4 and 25.6 THz at the site, and 9.5 and 22.0 THz across the saddle)", "r²SCAN+rVV10": "1.3e-9, 3.5e-5, 4.2e0, 2.8e3", "rev-vdW-DF2": "1.2e-5, 5.5e-2, 8.0e2, 1.7e5", "RPBE": "1.0e-1, 7.2e1, 1.3e5, 8.9e6", "fastest_over_slowest": "7.8e7, 2.0e6, 3.2e4, 3.1e3"}, "hopping, in any other direction": {"prefactor": "3.4e13, 3.0e13, 2.6e13, 2.4e13 (assumed to be that for hopping in the easiest direction, so these rates may be tenfold off or more)", "r²SCAN+rVV10": "3.6e-19, 8.3e-13, 1.5e-5, 1.7e-1", "rev-vdW-DF2": "3.8e-14, 8.5e-9, 1.1e-2, 2.8e1", "RPBE": "4.9e-12, 4.1e-7, 1.8e-1, 2.4e2", "fastest_over_slowest": "1.4e7, 5.0e5, 1.2e4, 1.4e3"}}, "routes_in_r²SCAN+rVV10": {"barrier for hopping, in the easiest direction": "On the corrected potential the route has 8 moves, of 0.3, 0.2, 1.1, 1.5, 0.3, 0.2, 1.1 and 1.5 Å, and advances by (5.1, 0.0) Å. A move of under 0.3 Å is the surface's own rearrangement, such as a dimer's flip.", "barrier for hopping, in any other direction": "On the corrected potential the route has 22 moves, of 1.8, 3.5, 0.3, 0.6, 0.5, 1.2, 0.7, 1.5, 1.5, 0.7, 1.2, 0.5, 0.6, 0.3, 3.5, 0.1, 0.2, 0.2, 1.3, 1.1, 0.2 and 0.3 Å, and advances by (5.1, 11.1) Å. A move of under 0.3 Å is the surface's own rearrangement, such as a dimer's flip. At its highest saddle it is mostly the surface's atoms that move."}, "sites_and_saddles_in_r²SCAN+rVV10": {"lowest site": {"nearest_neighbours_A": "1 Si at 1.80, 1 Si at 1.81, 1 Ni at 1.92, 1 Ni at 2.18", "height_over_the_clean_slab's_outermost_atom_A": 0.5, "most_displaced_atom_of_the_slab": "Si, by 0.44 Å", "adatom's_Bader_charge_e": -2.02, "adatom's_Hirshfeld_moment_muB": 0.0, "change_in_the_work_function_eV": 0.17, "atoms_around_the_adatom_A": "C 0.00 0.00 0.00; Si 1.74 0.33 -0.33; Si -0.96 -1.49 -0.39; Ni -0.15 1.84 -0.53; Ni 0.00 -0.20 -2.17; Si -1.70 1.31 -2.11; Si 0.85 -2.35 -2.13; Ni -2.57 -0.86 -2.13; Ni 2.54 -0.86 -2.17; Ni 2.41 2.48 -0.60; Si -3.53 0.37 -0.49; Ni -0.16 -3.61 -0.65; Ni -2.74 2.52 -0.56; Si 0.82 3.14 -2.08; Ni 2.43 -2.92 -0.62; Ni -2.70 -2.94 -0.58; Si -0.99 3.92 -0.54; Si 1.55 0.39 -3.81; Si -0.98 -1.47 -3.80"}, "saddle of the hop in the easiest direction": {"energy_over_the_lowest_site_eV": 1.327, "nearest_neighbours_A": "1 Si at 1.82, 1 Ni at 1.90, 1 Ni at 2.18", "height_over_the_clean_slab's_outermost_atom_A": 0.41, "most_displaced_atom_of_the_slab": "Si, by 0.64 Å", "adatom's_Bader_charge_e": -1.44, "adatom's_Hirshfeld_moment_muB": 0.0, "change_in_the_work_function_eV": 0.12, "adatom's_rough_share_of_the_motion_along_the_path": 0.8, "atoms_around_the_adatom_A": "C 0.00 0.00 0.00; Si -0.17 -1.79 -0.30; Ni 0.64 1.75 -0.37; Ni 0.82 -0.33 -2.00; Si -2.32 0.45 -0.31; Si 2.47 0.42 -0.29; Si -0.82 1.28 -2.07; Ni -1.70 -0.98 -2.03; Ni -1.79 2.66 -0.50; Si 1.71 -2.50 -1.98; Ni -1.84 -3.29 -0.48; Si 1.70 2.98 -2.00; Ni 0.71 -3.88 -0.55; Ni 3.38 -0.98 -1.88; Si -0.10 -1.58 -3.70; Si 0.00 4.01 -0.41; Ni 0.78 1.73 -3.71; Ni 3.32 2.52 -0.49"}, "saddle of the hop in another direction": {"energy_over_the_lowest_site_eV": 1.892, "nearest_neighbours_A": "1 Si at 1.86, 1 Si at 1.88, 1 Ni at 1.90, 1 Ni at 2.10", "height_over_the_clean_slab's_outermost_atom_A": -0.31, "most_displaced_atom_of_the_slab": "Ni, by 1.30 Å, with its neighbours 1 C at 1.90, 1 Si at 2.19, 1 Si at 2.27, 1 Si at 2.28, 1 Ni at 2.70 Å", "adatom's_Bader_charge_e": -1.91, "adatom's_Hirshfeld_moment_muB": 0.0, "change_in_the_work_function_eV": 0.07, "adatom's_rough_share_of_the_motion_along_the_path": 0.14, "atoms_around_the_adatom_A": "C 0.00 0.00 0.00; Si 0.38 -1.17 -1.39; Si 0.98 1.45 0.68; Ni -1.77 0.29 0.61; Ni 1.95 -0.72 0.26; Ni -0.50 1.99 -1.20; Si -1.65 -1.96 0.36; Si -2.24 0.58 -1.51; Ni -0.60 0.05 -3.06; Si 2.87 0.61 -1.28; Ni -0.55 -3.26 -1.17; Si 1.08 1.57 -2.96; Ni 2.03 2.74 -1.21; Ni 1.94 -0.63 -3.00; Ni 2.03 -2.72 -1.39; Si -1.42 3.51 0.40; Si -1.45 -2.15 -3.00; Si -3.93 1.02 0.44; Ni -3.78 -1.51 0.67; Si 1.15 -4.01 0.29"}, "other site 1": {"energy_over_the_lowest_site_eV": 0.904, "nearest_neighbours_A": "1 Si at 1.84, 1 Si at 1.91, 1 Ni at 2.15, 1 Ni at 2.25, 1 Ni at 2.29", "height_over_the_clean_slab's_outermost_atom_A": 0.24, "most_displaced_atom_of_the_slab": "Ni, by 0.48 Å", "adatom's_Bader_charge_e": -1.87, "adatom's_Hirshfeld_moment_muB": 0.0, "change_in_the_work_function_eV": 0.03, "atoms_around_the_adatom_A": "C 0.00 0.00 0.00; Si 0.40 1.79 -0.12; Si -1.77 -0.73 -0.10; Ni 1.18 -1.78 -0.20; Ni -1.05 0.83 -1.81; Ni 1.44 0.21 -1.77; Si -0.22 -1.45 -1.89; Ni -1.21 -2.97 -0.32; Si 3.16 -0.67 -0.20; Ni -1.24 3.36 -0.26; Si 2.34 2.37 -1.76; Si 0.54 1.42 -3.51; Ni -3.55 0.26 -1.66; Si -2.66 2.44 -1.77; Si -2.03 -0.33 -3.51; Ni 1.36 3.83 -0.37; Ni -3.62 -2.03 -0.30; Si 0.69 -4.12 -0.20"}}, "clean_surface": {"work_function_eV": {"r²SCAN+rVV10": 4.83, "rev-vdW-DF2": 4.97, "RPBE": 4.65}, "top_layer's_d_band_centre_from_the_Fermi_level_eV": {"r²SCAN+rVV10": {"Ni": -1.93}}}, "free_atom": {"moment_muB": {"r²SCAN+rVV10": 2.0, "rev-vdW-DF2": 2.0, "RPBE": 2.0}}, "notes_on_the_results": {"doubts": ["At the saddle of the hop in the easiest direction an atom far from the adatom has moved by 0.6 Å, so its energy probably depends on the cell's size."]}, "run_times": ["r²SCAN+rVV10 relaxation of a clean slab (80 atoms): 416 s on 16 vCPUs (AMD EPYC).", "search for sites and paths on the learned potential PET-OMat-S v1.0.0 (81 atoms): 1,925 s on 8 vCPUs (AMD EPYC).", "r²SCAN+rVV10 single points that steer the search in the DFT code, 30 runs (81 atoms): 49 to 685 s each on 16 vCPUs (AMD EPYC, AMD EPYC 9755, Intel Xeon, Intel Xeon 6975P-C).", "search for sites and paths on the learned potential PET-MAD-S v1.6.0, corrected to the DFT points so far, 17 runs (81 atoms): 914 to 3,938 s each on 16 vCPUs (AMD EPYC, Intel Xeon).", "r²SCAN+rVV10 points that settle a minimum, and its search for lower states, in the DFT code, 3 runs (81 atoms): 573 to 937 s each on 16 vCPUs (AMD EPYC, Intel Xeon).", "r²SCAN+rVV10 points that settle a saddle, and its search for lower states, in the DFT code, 12 runs (81 atoms): 609 to 2,277 s each on 16 vCPUs (AMD EPYC, Intel Xeon).", "r²SCAN+rVV10 single point of a clean slab, with the search for lower states, in the DFT code (80 atoms): 361 s on 16 vCPUs (AMD EPYC).", "r²SCAN+rVV10 states of a free atom in the DFT code (1 atoms): 70 s on 8 vCPUs (Intel Xeon).", "r²SCAN+rVV10 single points for the adatom's vibrations in the DFT code, 2 runs (81 atoms): 289 to 346 s each on 16 vCPUs (Intel Xeon).", "rev-vdW-DF2 relaxation of a clean slab, 2 runs (80 atoms): 69 to 359 s each on 16 vCPUs (AMD EPYC).", "rev-vdW-DF2 single point of a clean slab, with the search for lower states, in the DFT code (80 atoms): 268 s on 16 vCPUs (AMD EPYC).", "rev-vdW-DF2 states of a free atom in the DFT code (1 atoms): 68 s on 8 vCPUs (AMD EPYC).", "rev-vdW-DF2 points that settle a minimum, and its search for lower states, in the DFT code, 2 runs (81 atoms): 364 to 486 s each on 16 vCPUs (Intel Xeon).", "rev-vdW-DF2 points that settle a saddle, and its search for lower states, in the DFT code, 2 runs (81 atoms): 445 to 1,111 s each on 16 vCPUs (AMD EPYC, Intel Xeon).", "RPBE relaxation of a clean slab, 2 runs (80 atoms): 72 to 284 s each on 16 vCPUs (AMD EPYC).", "RPBE single point of a clean slab, with the search for lower states, in the DFT code (80 atoms): 242 s on 16 vCPUs (AMD EPYC).", "RPBE states of a free atom in the DFT code (1 atoms): 84 s on 8 vCPUs (AMD EPYC 9755).", "RPBE points that settle a minimum, and its search for lower states, in the DFT code, 2 runs (81 atoms): 508 to 777 s each on 16 vCPUs (Intel Xeon).", "RPBE points that settle a saddle, and its search for lower states, in the DFT code, 2 runs (81 atoms): 463 to 592 s each on 16 vCPUs (AMD EPYC, Intel Xeon).", "r²SCAN+rVV10 single points that steer the search in the DFT code (81 atoms): 13 s on one H100.", "rev-vdW-DF2 points that settle a saddle, and its search for lower states, in the DFT code, 2 runs (81 atoms): 45 to 64 s each on one H100.", "RPBE points that settle a saddle, and its search for lower states, in the DFT code, 2 runs (81 atoms): 42 to 48 s each on one H100."]}